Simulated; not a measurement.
{"formula": "C4H6CuO5", "space_group": "Pmn2_1", "property": "spontaneous polarisation and its reversal", "method": {"name": "r²SCAN+rVV10, with a search for a non-polar structure from which the Berry phase could be followed, at 0 K", "program": "The DFT code, with our own scripts for that search", "known_error": "The error of these figures isn't known, since our tests against measurement counted no such run."}, "notes": ["Of four far references that were found, DFT was given only the one that a learned potential, PET-OMat, chose after relaxing each itself. No value here is the potential's.", "References were sought only in the crystal's primitive cell. An antipolar order that needs a larger cell wasn't tried, and could lie far lower, even below the crystal.", "The search can miss a real ferroelectric, as in our tests it did NaNO₂, which reverses by turning its groups.", "The remaining notes are on the crystal's structure and ground state.", "r²SCAN binds monovalent Cu in oxides too weakly against divalent Cu and the metal, by about 0.1 eV for each Cu atom in our test against measurement. So it makes Cu₂O unstable against CuO and Cu, though the real one is stable.", "Without a U, the gap in r²SCAN+rVV10 of a compound with moments on an open d shell can be several times too narrow.", "r²SCAN+rVV10 can choose the wrong magnetic order, or give one to a crystal that really has none."], "caution": "Some of these results are doubtful; see the notes after them.", "structure": {"cell": {"a": 7.031, "b": 6.029, "c": 6.579}, "sites": [["Cu", "2a", 0, 0.0851, 0], ["H", "2a", 0, 0.4732, 0.5446], ["H", "2a", 0, 0.5861, 0.0872], ["H", "4b", 0.1103, 0.8575, 0.7054], ["H", "4b", 0.1264, 0.3275, 0.3547], ["C", "2a", 0, 0.427, 0.3843], ["C", "2a", 0, 0.631, 0.2492], ["C", "4b", 0.1769, 0.7748, 0.275], ["O", "2a", 0, 0.8006, 0.7784], ["O", "4b", 0.1958, 0.9478, 0.1667], ["O", "4b", 0.2005, 0.2842, 0.9028]], "relaxed_in": "r²SCAN+rVV10", "starting_structure": "a measured one from the Crystallography Open Database"}, "values": {"spontaneous_polarisation_μC_per_cm2": null, "switching_barrier_upper_bound_meV_per_atom": null, "polar_well_depth_upper_bound_meV_per_atom": null, "ideal_switching_field_upper_bound_MV_per_cm": null}, "ground_state": {"method": "r²SCAN+rVV10", "program": "dft", "energy_above_hull_meV_per_atom": 114, "magnetic_order": "ferromagnetic", "kind_of_order_is_decided_in_this_method": false}, "notes_on_the_results": {"notes": ["This run failed a check, so its figures are only in these notes, as calculated, and aren't given as values. The non-polar structure that was found is so distant that, without a firm path to it, it says little of the polar well.", "No polarisation or barrier is given. The reference is a non-polar structure halfway to the reversed crystal, but it came out with no gap, or one under 0.15 eV, which in a magnet may be a failing of the calculation. Each atom is taken straight to a nearby place of its kind in the reversed copy, so routes on which a group turns far, and most on which layers slide, aren't tried.", "Relaxed with its symmetry held, the reference has space group Pmmn, and came out 665 meV per atom above the crystal.", "With its own axes and origin (choice 2), it has a = 5.072 Å, b = 7.248 Å and c = 6.676 Å, with Cu at 2a (0.25, 0.25, 0.0909), H at 4e (0.25, 0.1439, 0.7513), H at 4e (0.25, 0.6115, 0.5243), H at 4f (0.5401, 0.25, 0.487), C at 2b (0.25, 0.75, 0.2263), C at 2b (0.25, 0.75, 0.4527), C at 4e (0.25, 0.565, 0.1558), O at 2a (0.25, 0.25, 0.6612), O at 4c (0, 0, 0) and O at 4e (0.25, 0.0594, 0.291).", "The reference lies so high that it says little of how firmly the crystal is polar, and no depth is given for the polar well.", "The search found only far references, which take a large shear, or a shift of over 1.2 Å for some atom or 0.56 Å as a root mean square. A real crystal may well not switch by so long a route.", "The remaining notes are on the crystal's structure and ground state.", "Its volume ends 5% smaller than in the measured structure from which it began. The calculation leaves out thermal and zero-point expansion.", "The magnetic order is undecided, since the lowest states are too close to rank with confidence."]}, "run_times": {"this_property": ["The learned potential PET-OMat, screening of polarisation-switching paths (32 atoms, 4 paths): 2.5 min on 4 vCPUs (AMD EPYC).", "r²SCAN+rVV10 relaxation, 4 runs (32 atoms, spin-polarised): from 29 s (350 k-points, 4 steps) to 1.7 min (160 k-points, 9 steps) on 16 vCPUs, summing to 4.2 min.", "Together these used 78 vCPU-minutes."]}}